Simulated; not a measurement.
{"formula": "Ga2Se3", "space_group": "Imm2", "property": "Bader charges", "method": {"name": "r²SCAN+rVV10, with Bader's analysis of the density", "program": "our DFT code", "known_error": "In our tests on over 100 crystals, our DFT code's and VASP's mean charges of an element differed by 0.01 e in the median, and by about 0.3 e at most, in perchlorates, where our DFT code's match a calculation with all the electrons."}, "notes": ["A Bader charge is not an oxidation state: in a salt it's usually smaller, and in an alloy it also counts how the atoms share the space.", "Our own script averages the atoms' charges, and gives any maximum of the density on a bond between two like atoms of a non-metal or metalloid to those atoms."], "caution": "The crystal's structure or ground state is in some doubt; see the notes after the results.", "structure": {"cell": {"a": 3.834, "b": 11.57, "c": 5.556}, "sites": [["Ga", "4d", 0, 0.1599, 0], ["Se", "2a", 0, 0, 0.2563], ["Se", "4d", 0, 0.3412, 0.2237]], "relaxed_in": "r²SCAN+rVV10", "starting_structure": "a calculated one from the Materials Project"}, "values": {"mean_charges_e": {"Ga": 1.06, "Se": -0.71}, "mean_basin_volumes_Å3": {"Ga": 14.6, "Se": 31.3}}, "ground_state": {"method": "r²SCAN+rVV10", "program": "our DFT code", "energy_above_hull_meV_per_atom": 7, "magnetic_order": "none"}, "notes_on_the_results": {"notes": ["The remaining notes are on the crystal's structure and ground state.", "The crystal lies 7 meV per atom above another structure of this formula, a measured one (COD 2020137) in space group Cc.", "At its size, the gap in r²SCAN+rVV10 is typically 20 to 40% too narrow, by our tests, and can be under half the real one."]}, "run_times": {"this_property": ["Our DFT code, r²SCAN+rVV10 single point with Bader charges (5 atoms, 320 k-points): 18 s on 4 vCPUs (AMD EPYC)."]}}